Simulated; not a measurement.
{"formula": "Ba5Te4Se", "space_group": "Immm", "property": "quasiparticle band gap", "method": {"name": "G₀W₀ from r²SCAN, without phonons or spin–orbit coupling, but for the values that name the coupling", "program": "dft", "known_error": "In our tests on 16 semiconductors with heavy atoms, none an oxide, G₀W₀ from r²SCAN missed the measured band gap by 0.2 eV on average without spin–orbit coupling, and by 0.13 with it."}, "notes": ["For the gap with spin–orbit coupling, each band edge is moved as the coupling moves it in r²SCAN.", "Excitons absorb light below this gap: by some tens of meV in a covalent semiconductor, by up to several tenths of an eV in an oxide, and by 1 to 4 eV where molecular ions or separate groups, such as NO₂⁻ or VO₄³⁻, hold them.", "The DFT code gives the quasiparticle levels, and our own scripts extrapolate them in plane waves and k-points and interpolate them onto a denser mesh of k-points.", "Coordinates of k are in the reciprocal axes of the conventional cell."], "structure": {"cell": {"a": 4.894, "b": 6.948, "c": 24.544}, "sites": [["Ba", "2a", 0, 0, 0], ["Ba", "4i", 0, 0, 0.2014], ["Ba", "4i", 0, 0, 0.4066], ["Te", "4j", 0.5, 0, 0.0997], ["Te", "4j", 0.5, 0, 0.3032], ["Se", "2d", 0.5, 0, 0.5]], "relaxed_in": "r²SCAN+rVV10", "starting_structure": "a calculated one from the Alexandria database"}, "values": {"band_gap_eV": 2.96, "gap_type": "indirect", "valence_top_at": "Γ", "conduction_bottom_at": "zone-boundary point k = (0.5, 0, 0.5)", "least_direct_gap_eV": 3.08, "least_direct_gap_at": "zone-boundary point k = (0, 0, 1)", "numerical_error_eV": 0.08, "quasiparticle_weight_at_valence_top": 0.78, "quasiparticle_weight_at_conduction_bottom": 0.81, "gap_between_the_same_states_in_r²SCAN_eV": 1.97, "gap_between_the_same_states_with_bare_exchange_eV": 7.5, "band_gap_with_spin_orbit_eV": 2.72, "least_direct_gap_with_spin_orbit_eV": 2.93}, "ground_state": {"method": "r²SCAN+rVV10", "program": "dft", "energy_above_hull_meV_per_atom": 12, "band_gap_eV": 1.92, "band_gap_with_spin_orbit_eV": 1.68, "magnetic_order": "none"}, "notes_on_the_results": {"notes": ["G₀W₀ starts from r²SCAN without rVV10, whose gap on this structure is 1.97 eV.", "On 15 k-points, with the screening and the empty bands cut off at 100 eV, G₀W₀'s gap is an unconverged 2.81 eV. Extrapolating the mesh, from 9 and 15 points, changes that by −0.06 eV. Extrapolating the basis, by runs with harder PAW files and cutoffs of up to 260 eV on a coarser mesh, and by a remainder that is fitted to higher cutoffs in small cells, changes it by +0.21 eV. An edge lies between the mesh's points, where the correction is interpolated. The numerical error is about ±0.08 eV, mostly from the basis."]}, "run_times": {"this_property": ["G₀W₀@r²SCAN quasiparticle energies with their ground state, 3 runs (10 atoms): from 68 s (4 k-points, 1,013 bands, 100 eV screening cutoff) to 2.5 min (4 k-points, 1,085 bands, 105 eV screening cutoff) on 4 vCPUs (Intel Xeon), summing to 5.0 min.", "G₀W₀@r²SCAN quasiparticle energies with their ground state, 2 runs (10 atoms): 52 s (15 k-points, 1,013 bands, 100 eV screening cutoff) and 84 s (4 k-points, 2,074 bands, 165 eV screening cutoff) on 16 vCPUs (Intel Xeon).", "G₀W₀@r²SCAN quasiparticle energies with their ground state (10 atoms, 4 k-points, 4,038 bands, 260 eV screening cutoff): 2.7 min on 60 vCPUs (Intel Xeon).", "r²SCAN+rVV10 single point with band energies (10 atoms, 25 k-points, bands at 5 k-points): 34 s on 4 vCPUs (Intel Xeon).", "r²SCAN single point, 2 runs (10 atoms): 10 s (25 k-points) and 18 s (96 k-points) on 4 vCPUs (AMD EPYC).", "r²SCAN single point with band energies, 2 runs (10 atoms, 25 k-points): 15 s (bands at 22 k-points) and 19 s (bands at 36 k-points) on 4 vCPUs (AMD EPYC).", "r²SCAN+SOC single point with band energies (10 atoms, 25 k-points, with a search for the band edges over many further k-points): 25 s on 16 vCPUs (Intel Xeon).", "Together these used 3.9 vCPU-hours."]}}